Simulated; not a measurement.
{"formula": "LaRuAsF", "space_group": "P4/nmm", "property": "Bader charges", "method": {"name": "r²SCAN, with Bader's analysis of the density", "program": "our DFT code", "known_error": "In our tests on over 100 crystals, our DFT code's and VASP's mean charges of an element differed by 0.01 e in the median, and by about 0.3 e at most, in perchlorates, where our DFT code's match a calculation with all the electrons."}, "notes": ["A Bader charge is not an oxidation state: in a salt it's usually smaller, and in an alloy it also counts how the atoms share the space.", "Our own script averages the atoms' charges, and gives any maximum of the density on a bond between two like atoms of a non-metal or metalloid to those atoms.", "Electrons between the atoms, as in an electride, count as an atom's unless the density has a maximum there."], "caution": "The crystal's structure or ground state is in some doubt; see the notes after the results.", "structure": {"origin_choice": 2, "cell": {"a": 4.162, "c": 8.281}, "sites": [["La", "2c", 0.25, 0.25, 0.3124], ["Ru", "2a", 0.75, 0.25, 0], ["As", "2c", 0.25, 0.25, 0.8456], ["F", "2b", 0.75, 0.25, 0.5]], "relaxed_in": "r²SCAN", "starting_structure": "a calculated one from the Alexandria database"}, "values": {"mean_charges_e": {"La": 1.87, "Ru": -0.38, "As": -0.63, "F": -0.86}, "mean_basin_volumes_Å3": {"La": 20.1, "Ru": 17.4, "As": 21.1, "F": 13.2}}, "ground_state": {"method": "r²SCAN", "program": "our DFT code", "energy_above_hull_meV_per_atom": 37, "magnetic_order": "ferromagnetic", "kind_of_order_is_decided_in_this_method": false}, "notes_on_the_results": {"notes": ["The remaining notes are on the crystal's structure and ground state.", "The magnetic order is undecided, since the lowest states are too close to rank with confidence. DFT often gives a metal weak moments that the real one lacks, so this one's may not be real."]}, "run_times": {"this_property": ["Our DFT code, r²SCAN single point with Bader charges (8 atoms, 576 k-points, spin-polarised): 68 s on 4 vCPUs (AMD EPYC)."]}}